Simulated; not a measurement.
{"material": "IrO₂ on Ge(001)", "family": "metallic compounds on silicon and germanium", "design": {"semiconductor": "Ge", "face": "(001)", "contact": "IrO2"}, "name": "IrO₂ on Ge(001)", "semiconductor": "Ge", "semiconductor_face": "(001)", "contact": "IrO2", "contact_structure": "rutile type", "contact_space_group": "P4_2/mnm", "spin": "none, so any magnetic order is left out", "terminating_element": null, "segregated_element": null, "method": "Periodic cells of alternating semiconductor and contact, each with two interfaces and its own orientation of the contact, which takes the strain. The learned potential PET-MAD chose each cell's endings and arrangement. Our DFT code then relaxed all but the semiconductor's middle in r²SCAN (PAW, 480 eV). A barrier joins r²SCAN's Fermi level to the bulk's HSE06 band edges through the electrostatic potential in that middle, with spin–orbit coupling in the valence edge. It and the interface energy are means of the cell's two interfaces. The interface energy is against the bulk semiconductor and the strained contact, whose strain energy is the learned potential's, at the chemical potentials given, and against the pure element for any added atoms. A relaxation has settled once its forces are under 0.12 eV/Å and the next step promises under 0.03 eV, or once they are under 0.35 eV/Å and two steps have gained under 0.03 eV.", "check_against_measurements": {"summary": "This method failed its comparison with measurements on such contacts. Against published barriers of 12 compound contacts on Si and Ge, half of them sputtered nitrides and most with one reading, it was 0.30 eV off (root mean square). The difference between two contacts was 0.36 eV off, which is worse than the 0.26 eV of predicting none, and had the right sign in only 7 of 18 pairs that differ by 0.2 eV or more. Three of the nitrides, including the worst miss, had an amorphous layer at the interface, which the calculation lacks, but it fails without them too. SiGe and interface energies are unchecked. So these values are this method's, and aren't known to be a real contact's.", "properties": {}}, "known_limit": "In the comparison with measurements, six of the seven contacts on Ge whose electron barriers were calculated under 0.35 eV measure 0.49 to 0.60 eV. So a low calculated electron barrier on Ge, or a high one for holes, is probably not a real contact's.", "notes": ["every interface is clean and at 0 K; the search lets the outer 3 to 4 Å of each crystal mix, which for a reactive metal can take up most or all of the contact, as that may be only 11 Å thick", "the search is short and can miss the lowest arrangement, and the barriers have no image lowering or band bending", "the k-mesh is shifted to leave out the zone's centre, so states at a band's very edge aren't sampled; a negative barrier means that the Fermi level lies in the band, and its size is rough", "VASP supplied the band edges' small steps from the k-mesh to the true extrema, and the spin–orbit shift"], "caution": "Some of these results are doubtful; see the notes after them.", "electron_barrier_eV": 0.76, "hole_barrier_eV": -0.11, "hse06_band_gap_eV": 0.65, "interface_energy_J_per_m2": -1.2, "values_are": "means over the cells", "cells_without_a_result": 0, "barrier_standard_error_eV": 0.18, "barrier_standard_error_is": "from the difference between a cell's two interfaces", "chemical_potentials_against_the_elements_eV": {"Ge": 0.0, "Ir": -1.42, "O": -0.71}, "cells": [{"contact_face": "(001)", "contact_strains_percent": [-0.0, -0.0], "area_angstrom2": 80.5, "formula": "Ge86Ir28O70", "electron_barrier_eV": 0.76, "hole_barrier_eV": -0.11, "interface_energy_J_per_m2": -1.2, "rough_electron_barriers_at_the_semiconductors_upper_and_lower_faces_from_the_field_in_its_middle_eV": [0.94, 0.58], "k_mesh": [4, 4, 1], "largest_force_eV_per_angstrom": 0.088, "relaxation_settled": true, "thickest_mixed_layer_angstrom": 3.9, "contact_atoms": 98, "contact_atoms_over_3.6_angstrom_from_the_semiconductors": 40, "structure_from_the_learned_potential": {"lattice_angstrom": [[4.013, 8.027, 0.0], [-8.027, 4.013, 0.0], [-0.451, -2.593, 36.861]], "species": ["Ir", "Ir", "Ir", "Ir", "O", "O", "O", "O", "O", "O", "O", "O", "Ge", "O", "O", "O", "O", "O", "O", "O", "Ir", "O", "Ir", "Ir", "Ge", "Ge", "Ge", "O", "Ir", "O", "O", "O", "O", "O", "Ge", "Ge", "Ge", "Ge", "Ge", "Ge", "O", "Ge", "Ge", "Ge", "Ge", "Ge", "Ge", "Ge", "Ge", "Ge", "Ge", "Ge", "Ge", "Ge", "Ge", "Ge", "Ge", "Ge", "Ge", "Ge", "Ge", "Ge", "Ge", "Ge", "Ge", "Ge", "Ge", "Ge", "Ge", "Ge", "Ge", "Ge", "Ge", "Ge", "Ge", "Ge", "Ge", "Ge", "Ge", "Ge", "Ge", "Ge", "Ge", "Ge", "Ge", "Ge", "Ge", "Ge", "Ge", "Ge", "Ge", "Ge", "Ge", "Ge", "Ge", "Ge", "Ge", "Ge", "Ge", "Ge", "Ge", "Ge", "Ge", "Ge", "Ge", "Ge", "Ge", "Ge", "Ge", "Ge", "Ir", "Ge", "Ge", "O", "O", "O", "O", "O", "O", "O", "Ge", "Ge", "Ge", "Ge", "Ir", "O", "O", "O", "O", "Ir", "Ge", "O", "O", "Ir", "O", "O", "O", "O", "O", "O", "O", "O", "O", "O", "Ir", "Ir", "Ir", "Ir", "O", "O", "O", "O", "Ir", "Ir", "Ir", "Ir", "O", "O", "O", "O", "Ir", "Ir", "Ir", "Ir", "O", "O", "O", "O", "O", "O", "O", "O", "O", "O", "O", "O", "Ir", "Ir", "Ir", "Ir", "O", "O", "O", "O"], "cartesian_positions_angstrom": [[-0.704, 4.067, -15.02], [-2.696, 10.09, -15.02], [1.357, 8.108, -15.003], [-4.729, 6.097, -14.98], [-2.541, 3.498, -15.066], [-4.853, 2.686, -15.04], [-0.53, 7.501, -15.005], [-2.862, 6.775, -14.973], [1.154, 4.673, -14.989], [-6.583, 5.507, -14.951], [-0.785, 0.636, -14.946], [-4.571, 9.467, -14.949], [-1.659, 7.075, -13.596], [-1.151, 5.309, -13.528], [-2.17, 8.922, -13.463], [1.612, 6.923, -13.426], [-4.381, 4.943, -13.396], [-0.432, 2.87, -13.402], [0.987, 9.268, -13.402], [-5.088, 7.23, -13.367], [2.258, 5.067, -13.373], [-2.93, 11.231, -13.346], [-3.767, 3.077, -13.394], [0.343, 1.048, -13.329], [-1.69, 10.288, -12.302], [1.284, 8.095, -11.979], [-4.629, 6.11, -11.912], [-4.58, 9.405, -11.846], [-1.012, 4.066, -11.833], [0.97, 4.73, -11.819], [-1.642, 7.245, -11.816], [3.193, 8.336, -11.757], [-2.845, 3.471, -11.788], [-6.43, 5.55, -11.649], [-4.496, 10.771, -10.724], [-1.47, 6.043, -10.428], [1.074, 5.734, -10.245], [-1.12, 2.618, -9.925], [-2.251, 10.099, -9.902], [-6.805, 5.876, -9.838], [-2.34, 1.31, -9.642], [-2.002, 7.903, -8.754], [-6.082, 7.973, -8.656], [2.029, 7.895, -8.596], [-5.976, 4.008, -8.481], [-1.916, 4.315, -8.354], [-4.006, 7.984, -7.258], [-0.043, 7.991, -7.184], [-3.966, 4.022, -7.082], [-8.011, 4.023, -7.078], [0.086, 4.065, -7.01], [-0.0, 10.003, -5.716], [-4.024, 6.043, -5.696], [-4.017, 9.988, -5.726], [0.002, 2.017, -5.656], [0.014, 6.07, -5.646], [2.007, 6.02, -4.257], [-2.007, 2.007, -4.257], [-2.007, 6.02, -4.257], [-2.007, 10.033, -4.257], [-6.02, 6.02, -4.257], [2.007, 8.027, -2.838], [-2.007, 4.013, -2.838], [-2.007, 8.027, -2.838], [-6.02, 4.013, -2.838], [-6.02, 8.027, -2.838], [-4.013, 8.027, -1.419], [0.0, 0.0, -1.419], [0.0, 4.013, -1.419], [0.0, 8.027, -1.419], [-4.013, 4.013, -1.419], [-4.013, 10.033, 0.0], [0.0, 2.007, 0.0], [0.0, 6.02, 0.0], [0.0, 10.033, 0.0], [-4.013, 6.02, 0.0], [-2.007, 6.02, 1.419], [-2.007, 10.033, 1.419], [-6.02, 6.02, 1.419], [2.007, 6.02, 1.419], [-2.007, 2.007, 1.419], [-2.007, 8.027, 2.838], [-6.02, 4.013, 2.838], [-6.02, 8.027, 2.838], [2.007, 8.027, 2.838], [-2.007, 4.013, 2.838], [0.0, 4.013, 4.257], [0.0, 8.027, 4.257], [-4.013, 4.013, 4.257], [-4.013, 8.027, 4.257], [0.0, 0.0, 4.257], [0.001, 5.988, 5.749], [-0.028, 10.06, 5.64], [-3.929, 5.998, 5.747], [-4.188, 10.014, 5.653], [0.105, 2.033, 5.654], [-1.953, 2.161, 6.949], [-2.153, 10.056, 6.929], [-5.934, 6.102, 7.166], [-1.941, 5.852, 7.286], [1.94, 5.807, 7.293], [2.009, 8.104, 8.175], [-2.135, 8.069, 8.354], [-6.101, 4.0, 8.391], [-1.682, 3.772, 8.893], [1.806, 3.749, 9.081], [-0.037, 8.832, 9.241], [-4.047, 3.282, 9.583], [-0.147, 0.664, 9.659], [-3.891, 8.166, 10.081], [-0.063, 2.927, 10.552], [-4.182, 10.518, 10.881], [0.089, 7.675, 11.295], [-4.266, 3.775, 11.334], [-2.94, 10.828, 12.269], [2.667, 6.131, 12.273], [1.089, 8.836, 12.335], [-1.359, 8.101, 12.334], [0.714, 1.957, 12.34], [-5.012, 6.971, 12.363], [0.851, 5.406, 12.367], [-1.154, 1.665, 12.492], [-3.307, 7.524, 12.508], [-5.327, 3.423, 12.63], [-6.163, 6.53, 13.87], [-0.783, 0.386, 13.884], [0.446, 6.573, 13.885], [-5.476, 4.657, 13.892], [1.218, 4.35, 13.892], [-4.182, 10.552, 13.944], [-2.108, 4.557, 14.023], [-2.786, 6.393, 13.895], [-4.719, 2.354, 13.918], [-0.134, 8.466, 13.952], [-3.507, 8.703, 13.925], [-1.578, 2.658, 13.954], [-5.017, 6.915, 15.489], [0.704, 2.107, 15.491], [-3.284, 4.142, 15.495], [2.71, 6.156, 15.511], [-3.008, 10.927, 15.517], [1.024, 8.875, 15.52], [-1.304, 8.125, 15.519], [-0.995, 4.893, 15.511], [0.868, 5.498, 15.504], [-3.162, 7.525, 15.515], [-1.144, 1.49, 15.522], [-5.146, 3.505, 15.538], [-4.776, 2.346, 17.111], [-0.748, 0.334, 17.113], [-2.778, 6.357, 17.095], [1.258, 4.352, 17.101], [-0.141, 8.51, 17.098], [-4.154, 10.528, 17.11], [-2.147, 4.505, 17.097], [-6.166, 6.511, 17.089], [-5.545, 4.656, 17.106], [-1.525, 2.647, 17.107], [-3.545, 8.677, 17.108], [0.488, 6.652, 17.097], [-5.16, 3.503, 18.696], [-1.133, 1.491, 18.688], [-3.161, 7.512, 18.68], [0.873, 5.503, 18.688], [-3.005, 10.907, 18.702], [1.02, 8.906, 18.677], [-5.018, 6.892, 18.687], [-0.986, 4.884, 18.685], [-3.303, 4.117, 18.686], [0.721, 2.112, 18.689], [-1.302, 8.126, 18.679], [2.731, 6.117, 18.701], [-4.791, 2.349, 20.276], [-0.747, 0.32, 20.278], [-2.794, 6.347, 20.252], [1.263, 4.354, 20.28], [-0.135, 8.524, 20.253], [-4.146, 10.514, 20.303], [-2.145, 4.506, 20.267], [-6.163, 6.505, 20.292], [-5.552, 4.651, 20.286], [-1.506, 2.652, 20.272], [-3.562, 8.658, 20.275], [0.52, 6.673, 20.266]]}, "structure_relaxed_in_r2scan": {"lattice_angstrom": [[4.013, 8.027, 0.0], [-8.027, 4.013, 0.0], [-0.45, -2.61, 36.767]], "species": ["Ir", "Ir", "Ir", "Ir", "O", "O", "O", "O", "O", "O", "O", "O", "Ge", "O", "O", "O", "O", "O", "O", "O", "Ir", "O", "Ir", "Ir", "Ge", "Ge", "Ge", "O", "Ir", "O", "O", "O", "O", "O", "Ge", "Ge", "Ge", "Ge", "Ge", "Ge", "O", "Ge", "Ge", "Ge", "Ge", "Ge", "Ge", "Ge", "Ge", "Ge", "Ge", "Ge", "Ge", "Ge", "Ge", "Ge", "Ge", "Ge", "Ge", "Ge", "Ge", "Ge", "Ge", "Ge", "Ge", "Ge", "Ge", "Ge", "Ge", "Ge", "Ge", "Ge", "Ge", "Ge", "Ge", "Ge", "Ge", "Ge", "Ge", "Ge", "Ge", "Ge", "Ge", "Ge", "Ge", "Ge", "Ge", "Ge", "Ge", "Ge", "Ge", "Ge", "Ge", "Ge", "Ge", "Ge", "Ge", "Ge", "Ge", "Ge", "Ge", "Ge", "Ge", "Ge", "Ge", "Ge", "Ge", "Ge", "Ge", "Ge", "Ir", "Ge", "Ge", "O", "O", "O", "O", "O", "O", "O", "Ge", "Ge", "Ge", "Ge", "Ir", "O", "O", "O", "O", "Ir", "Ge", "O", "O", "Ir", "O", "O", "O", "O", "O", "O", "O", "O", "O", "O", "Ir", "Ir", "Ir", "Ir", "O", "O", "O", "O", "Ir", "Ir", "Ir", "Ir", "O", "O", "O", "O", "Ir", "Ir", "Ir", "Ir", "O", "O", "O", "O", "O", "O", "O", "O", "O", "O", "O", "O", "Ir", "Ir", "Ir", "Ir", "O", "O", "O", "O"], "cartesian_positions_angstrom": [[-0.701, 4.086, -14.969], [-2.711, 10.094, -14.961], [1.357, 8.112, -14.954], [-4.743, 6.11, -14.925], [-2.524, 3.51, -14.994], [-4.853, 2.683, -14.975], [-0.53, 7.522, -14.952], [-2.871, 6.781, -14.921], [1.152, 4.688, -14.946], [-6.586, 5.511, -14.897], [-0.792, 0.646, -14.903], [-4.577, 9.469, -14.897], [-1.662, 7.085, -13.55], [-1.153, 5.331, -13.483], [-2.211, 8.918, -13.412], [1.61, 6.929, -13.394], [-4.378, 4.966, -13.347], [-0.39, 2.897, -13.354], [0.982, 9.25, -13.338], [-5.101, 7.242, -13.314], [2.241, 5.076, -13.332], [-2.975, 11.23, -13.301], [-3.804, 3.068, -13.327], [0.328, 1.057, -13.286], [-1.712, 10.296, -12.261], [1.275, 8.074, -11.924], [-4.656, 6.109, -11.867], [-4.617, 9.449, -11.792], [-1.015, 4.052, -11.777], [0.946, 4.756, -11.801], [-1.61, 7.26, -11.771], [3.178, 8.36, -11.721], [-2.831, 3.462, -11.749], [-6.444, 5.516, -11.616], [-4.473, 10.812, -10.69], [-1.453, 6.072, -10.357], [1.051, 5.734, -10.201], [-1.13, 2.569, -9.892], [-2.233, 10.11, -9.863], [-6.823, 5.872, -9.794], [-2.381, 1.261, -9.644], [-2.011, 7.907, -8.714], [-6.071, 7.98, -8.665], [2.01, 7.872, -8.586], [-5.963, 4.024, -8.46], [-1.931, 4.249, -8.376], [-4.024, 7.98, -7.239], [-0.05, 7.975, -7.163], [-3.968, 4.034, -7.065], [-8.008, 4.007, -7.083], [0.087, 4.075, -7.021], [0.01, 10.002, -5.709], [-4.024, 6.045, -5.685], [-4.02, 9.987, -5.72], [-0.01, 2.018, -5.67], [0.017, 6.051, -5.637], [2.007, 6.02, -4.257], [-2.007, 2.007, -4.257], [-2.007, 6.02, -4.257], [-2.007, 10.033, -4.257], [-6.02, 6.02, -4.257], [2.007, 8.027, -2.838], [-2.007, 4.013, -2.838], [-2.007, 8.027, -2.838], [-6.02, 4.013, -2.838], [-6.02, 8.027, -2.838], [-4.013, 8.027, -1.419], [0.0, 0.0, -1.419], [0.0, 4.013, -1.419], [0.0, 8.027, -1.419], [-4.013, 4.013, -1.419], [-4.013, 10.033, 0.0], [0.0, 2.007, 0.0], [0.0, 6.02, 0.0], [0.0, 10.033, 0.0], [-4.013, 6.02, 0.0], [-2.007, 6.02, 1.419], [-2.007, 10.033, 1.419], [-6.02, 6.02, 1.419], [2.007, 6.02, 1.419], [-2.007, 2.007, 1.419], [-2.007, 8.027, 2.838], [-6.02, 4.013, 2.838], [-6.02, 8.027, 2.838], [2.007, 8.027, 2.838], [-2.007, 4.013, 2.838], [0.0, 4.013, 4.257], [0.0, 8.027, 4.257], [-4.013, 4.013, 4.257], [-4.013, 8.027, 4.257], [0.0, 0.0, 4.257], [-0.006, 5.994, 5.74], [-0.036, 10.058, 5.636], [-3.949, 5.999, 5.742], [-4.179, 10.013, 5.655], [0.103, 2.032, 5.647], [-1.958, 2.138, 6.919], [-2.153, 10.056, 6.942], [-5.949, 6.109, 7.172], [-1.955, 5.832, 7.265], [1.94, 5.806, 7.279], [2.011, 8.1, 8.168], [-2.131, 8.046, 8.339], [-6.106, 4.005, 8.414], [-1.691, 3.749, 8.835], [1.783, 3.797, 9.042], [-0.04, 8.836, 9.214], [-4.038, 3.31, 9.585], [-0.163, 0.688, 9.678], [-3.895, 8.197, 10.063], [-0.081, 2.962, 10.52], [-4.169, 10.546, 10.873], [0.112, 7.7, 11.281], [-4.223, 3.712, 11.356], [-2.928, 10.836, 12.274], [2.696, 6.122, 12.292], [1.096, 8.827, 12.356], [-1.326, 8.06, 12.349], [0.708, 1.999, 12.354], [-4.992, 6.915, 12.345], [0.905, 5.461, 12.382], [-1.142, 1.673, 12.485], [-3.3, 7.495, 12.493], [-5.318, 3.415, 12.631], [-6.151, 6.528, 13.862], [-0.761, 0.373, 13.881], [0.467, 6.589, 13.89], [-5.468, 4.655, 13.892], [1.261, 4.358, 13.872], [-4.153, 10.542, 13.94], [-2.061, 4.561, 13.945], [-2.783, 6.381, 13.91], [-4.709, 2.35, 13.929], [-0.124, 8.469, 13.963], [-3.501, 8.688, 13.916], [-1.581, 2.643, 13.969], [-5.004, 6.903, 15.479], [0.71, 2.114, 15.474], [-3.27, 4.142, 15.466], [2.737, 6.146, 15.504], [-2.987, 10.918, 15.515], [1.036, 8.882, 15.521], [-1.301, 8.123, 15.519], [-0.981, 4.887, 15.477], [0.889, 5.498, 15.491], [-3.156, 7.524, 15.5], [-1.126, 1.476, 15.503], [-5.128, 3.502, 15.529], [-4.761, 2.344, 17.106], [-0.728, 0.331, 17.101], [-2.769, 6.354, 17.074], [1.264, 4.349, 17.078], [-0.133, 8.506, 17.088], [-4.138, 10.52, 17.096], [-2.137, 4.498, 17.06], [-6.158, 6.505, 17.063], [-5.529, 4.652, 17.094], [-1.51, 2.639, 17.083], [-3.532, 8.666, 17.101], [0.495, 6.645, 17.079], [-5.149, 3.5, 18.679], [-1.125, 1.483, 18.661], [-3.155, 7.504, 18.658], [0.876, 5.497, 18.661], [-2.997, 10.898, 18.682], [1.03, 8.902, 18.657], [-5.012, 6.887, 18.662], [-0.988, 4.882, 18.653], [-3.292, 4.109, 18.654], [0.727, 2.108, 18.658], [-1.293, 8.119, 18.666], [2.74, 6.112, 18.675], [-4.782, 2.345, 20.256], [-0.741, 0.318, 20.242], [-2.791, 6.341, 20.219], [1.259, 4.345, 20.239], [-0.125, 8.518, 20.237], [-4.142, 10.506, 20.271], [-2.144, 4.5, 20.233], [-6.162, 6.498, 20.258], [-5.549, 4.646, 20.253], [-1.504, 2.646, 20.234], [-3.551, 8.648, 20.242], [0.524, 6.668, 20.234]]}}], "notes_on_the_results": {"notes": ["the chemical potentials given are in the middle of the range that the two crystals allow; the search could add or remove atoms at those, as if from a reservoir, and the interface energy includes what that gained; had the two crystals been their only source, with pure elements left over, the same cells would give about −0.2 J/m², or less if those elements reacted in turn", "at hole barriers under 0.02 eV the Fermi level is inside r²SCAN's own valence band, whose holes may hold the barrier up", "in its cell the two crystals have mixed, so the interface isn't abrupt: the barrier there is that of the mixed layer found, and not of the contact's own crystal and face, and the interface energy includes the heat of that reaction, as far as this thin cell and short search let it go"]}, "run_times": ["structure search with the learned potential PET-MAD, 3 runs (184 to 190 atoms): 679 to 738 s each on 16 vCPUs (AMD EPYC).", "r²SCAN relaxation in our DFT code (184 atoms): 270 s on 16 vCPUs (AMD EPYC).", "r²SCAN single point in our DFT code (184 atoms): 447 s on 60 vCPUs (AMD EPYC)."]}